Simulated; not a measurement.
{"formula": "C22H4F8O2", "space_group": "P-1", "property": "orbital make-up of the electronic states", "method": {"name": "r²SCAN+rVV10, with Löwdin's projections of the states", "program": "our DFT code", "known_error": "In our tests on 61 crystals, our DFT code and VASP agreed within 0.05 eV on a centre and 1 point on a share nine times in ten, but another choice of orbitals often changes a share by 10 to 60% of itself, and typically moves a centre by 0.1 eV, or by 0.3 for an early metal's d and 0.7 for a metal's p."}, "notes": ["Our DFT code projects the states on free atoms' orbitals, made orthogonal by Löwdin's method, and our own script averages over energy, so counts and shares are approximate.", "A shell's centre is the mean energy of the middle 80% of its filled states, over all its element's atoms, and its marks are the means around their 10% and 90% points. Its count includes its share of the bonds, so a formally empty shell has one too.", "What a shell has below the lowest energy that is counted, as in the 2s bands of N, O and F, is left out, so its count can be short.", "Energies are from the valence-band top, and states are counted down to −12 eV. A shell may have gaps between its marks, so its centre is a mean and needn't be a level. Weight in a distant band can pull a mark far out, and the centre too.", "The shares of the highest filled and the lowest empty state are means over any states that are degenerate with them. Those within 0.3 eV can differ, since a flatter band nearby can outweigh that state.", "The rest of the states lies in shells that aren't named, such as most elements' outer s, or in no orbital, as between the atoms."], "caution": "The crystal's structure or ground state is in some doubt; see the notes after the results.", "values": {"filled_shells": {"C 2p": {"electrons_per_atom": 2.5, "centre_eV": -5.49, "lower_mark_eV": -10.0, "upper_mark_eV": -1.1}, "H 1s": {"electrons_per_atom": 0.7, "centre_eV": -5.96, "lower_mark_eV": -9.9, "upper_mark_eV": -3.5}, "O 2p": {"electrons_per_atom": 4.6, "centre_eV": -3.15, "lower_mark_eV": -6.5, "upper_mark_eV": -0.5}, "F 2p": {"electrons_per_atom": 5.2, "centre_eV": -6.52, "lower_mark_eV": -9.6, "upper_mark_eV": -3.7}}, "shares_within_0.3_eV_of_the_valence_band_top_percent": {"C 2p": 79, "F 2p": 13, "O 2p": 6, "the rest": 1}, "shares_within_0.3_eV_of_the_conduction_band_bottom_percent": {"C 2p": 76, "O 2p": 19, "F 2p": 2, "the rest": 3}, "shares_of_the_highest_filled_state_percent": {"C 2p": 82, "F 2p": 17, "O 2p": 1, "the rest": 1}, "shares_of_the_lowest_empty_state_percent": {"C 2p": 71, "O 2p": 26, "F 2p": 1, "the rest": 2}}, "structure": {"cell": {"a": 4.833, "b": 5.411, "c": 14.442, "alpha": 91.93, "beta": 92.01, "gamma": 101.18}, "sites": [["C", "2i", 0.0557, 0.0769, 0.2888], ["C", "2i", 0.0696, 0.1483, 0.8902], ["C", "2i", 0.1208, 0.7692, 0.1677], ["C", "2i", 0.1197, 0.1846, 0.379], ["C", "2i", 0.1362, 0.8416, 0.7728], ["C", "2i", 0.1861, 0.8743, 0.2581], ["C", "2i", 0.1982, 0.9496, 0.8601], ["C", "2i", 0.3064, 0.0949, 0.4373], ["C", "2i", 0.3657, 0.2097, 0.5321], ["C", "2i", 0.3735, 0.7853, 0.3191], ["C", "2i", 0.4337, 0.8922, 0.4072], ["H", "2i", 0.0209, 0.3369, 0.4034], ["H", "2i", 0.4738, 0.632, 0.2975], ["O", "2i", 0.2524, 0.3802, 0.5599], ["F", "2i", 0.1352, 0.2513, 0.9747], ["F", "2i", 0.2457, 0.5837, 0.1373], ["F", "2i", 0.2643, 0.6549, 0.7465], ["F", "2i", 0.379, 0.8684, 0.9173]], "relaxed_in": "r²SCAN+rVV10", "starting_structure": "a measured one from the Crystallography Open Database"}, "ground_state": {"method": "r²SCAN+rVV10", "program": "our DFT code", "energy_above_hull_meV_per_atom": 296, "magnetic_order": "none"}, "notes_on_the_results": {"notes": ["The remaining notes are on the crystal's structure and ground state.", "Its volume ends 7% smaller than in the measured structure from which it began. The calculation leaves out thermal and zero-point expansion.", "In our tests on crystals of molecules, so narrow a gap in r²SCAN+rVV10 was typically 25 to 40% narrower than HSE06's, which may itself be too narrow."]}, "run_times": {"this_property": ["Our DFT code, r²SCAN+rVV10 single point with density of states (36 atoms, 90 k-points, 528-point k-mesh for the density of states): 69 s on 16 vCPUs (AMD EPYC)."]}}